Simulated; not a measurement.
{"formula": "LiBeP", "space_group": "P4/nmm", "property": "point defect", "of": {"defect": "P vacancy"}, "method": {"name": "r²SCAN supercell at one k-point, searched from several starting structures in PBEsol, corrected for its size, and set against HSE06's band edges", "program": "VASP 6.6.1, with our DFT code for the band edges and the permittivity, and pydefect 0.10.1 for the correction", "known_error": "Seven anion vacancies' levels were 0.6 eV from measured ones on average; formation energies were 0.5 eV off for Schottky and Frenkel pairs, nearly all in halides, and a like calculation of neutral oxygen vacancies was 0.8 eV off."}, "notes": ["Charges from +3 to −1 were calculated, in a supercell of 60 atoms whose images lie 10.1 Å apart. There, at one mean-value k-point, away from Γ, VASP relaxed 14 defect structures with PBEsol, and then, with r²SCAN, the best at each charge that the defect held. A relaxation stops, often at its first step in the second functional, once it is predicted to gain under 4 meV more in the first or 8 meV in the second, and that gain is counted. One that runs out of steps may have up to 50 meV left. The size correction (after Kumagai and Oba) uses a static permittivity of 10.9 to 16.4 by axis.", "Aligned by the mean electrostatic potential, HSE06's valence-band top lies 0.30 eV below r²SCAN's, and its conduction-band bottom 0.07 eV below r²SCAN's, whose gap is 1.53 eV with the supercell's settings. Unless it is said below, a deep level stays put while those edges move, so its depth changes by that edge's shift.", "The remaining notes are on the crystal's structure and ground state.", "The gap in r²SCAN is typically 20 to 30% too narrow, by our tests."], "caution": "Some of these results are doubtful; see the notes after them.", "values": {"host_band_gap_eV": 1.77, "stable_charges": [1, 0], "transition_levels": [{"charges": "+1/0", "above_valence_band_eV": 1.73, "below_conduction_band_eV": 0.04}], "formation_energy_with_fermi_level_at_valence_band_top_eV": {"+3": 1.59, "+2": 0.94, "+1": 0.62, "0": 2.35}, "formation_energy_with_fermi_level_in_mid_gap_eV": 1.5, "growth_for_these_energies": {"favours_the_defect": "most", "chemical_potentials_from_elements_at_0_K_eV": {"P": -1.4}, "in_equilibrium_with": ["elemental Be", "solid Li₃P from the Materials Project"]}, "opposite_growth": {"chemical_potentials_from_elements_at_0_K_eV": {"P": -0.21}, "in_equilibrium_with": ["solid BeP₂ from the Materials Project", "solid LiP from the Materials Project"], "adds_to_formation_energy_eV": 1.19}, "unpaired_electrons": {"+1": 0, "0": 1}}, "structure": {"origin_choice": 2, "cell": {"a": 3.608, "c": 6.003}, "sites": [["Li", "2c", 0.25, 0.25, 0.3535], ["Be", "2a", 0.75, 0.25, 0], ["P", "2c", 0.25, 0.25, 0.783]], "relaxed_in": "r²SCAN", "starting_structure": "a measured one from the Crystallography Open Database"}, "ground_state": {"method": "r²SCAN", "program": "our DFT code", "energy_above_hull_meV_per_atom": 0, "magnetic_order": "none"}, "notes_on_the_results": {"notes": ["At a charge of 0 the electron has a wide orbital made of the band's own states, so that electron's energy is counted from the conduction-band bottom, and moves with it from r²SCAN to HSE06.", "At a charge of +1, its 4 nearest Be (at first 2.23 Å away) move by under 0.05 Å on average, and its 5 nearest Li (at first 2.58 to 2.68 Å away) move about 0.1 Å outwards. At a charge of 0, with one unpaired electron, its 4 nearest Be (at first 2.23 Å away) move by under 0.05 Å on average, and its 5 nearest Li (at first 2.58 to 2.68 Å away) move by up to 0.1 Å outwards and 0.1 Å inwards.", "With the Fermi level at the valence-band top, the formation energy is 4.60 eV at a charge of −1. By these runs that charge is never stable, and in a larger cell the defect may not keep it.", "At a charge of +3 and +2, where it isn't stable, the last carriers may be the band's own, which only so small a cell holds near the defect."]}, "run_times": {"this_property": ["Our DFT code, r²SCAN single point (6 atoms, 128 k-points): 7 s on 4 vCPUs (Intel Xeon Platinum 8259CL).", "Our DFT code, HSE06 single point with band energies (6 atoms, 128 k-points, bands at 3 k-points): 17 s on 16 vCPUs (AMD EPYC).", "Our DFT code, r²SCAN single point with band energies (6 atoms, 216 k-points, bands at 4 k-points): 5 s on 4 vCPUs (AMD EPYC).", "Our DFT code, r²SCAN DFPT Γ-point phonons, permittivity and Born charges with their ground state (6 atoms, 192 k-points, 600-point k-mesh for the density and further k-points of its own for the field's response): 35 s on 4 vCPUs (AMD EPYC).", "pydefect, finite-size charge corrections, 16 runs: 2 to 3 s each on 4 vCPUs (AMD EPYC), summing to 39 s.", "Its runs, timed or not, include those on the perfect crystal, and any on an element, but not those behind its hull of competing phases."]}}